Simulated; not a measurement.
{"formula": "LiCaGaF6", "space_group": "P-31c", "property": "electric field gradients and quadrupole couplings", "method": {"name": "r²SCAN", "program": "dft", "known_error": "In our tests on 74 crystals, 83 quadrupole couplings of various elements lay typically 10% from the measured ones, and within 25% four times in five, though small ones can be far off."}, "notes": ["The gradients are for atoms at rest. Vzz is the tensor's principal value of largest size. A coupling is the size of eQVzz/h, for the isotope's tabulated quadrupole moment Q (Stone, IAEA, INDC(NDS)-0833, 2021).", "The remaining notes are on the crystal's structure and ground state.", "The gap of a halide in r²SCAN is typically 25 to 35% too narrow, by our tests."], "structure": {"cell": {"a": 5.065, "c": 9.771}, "sites": [["Li", "2c", "1/3", "2/3", 0.25], ["Ca", "2b", 0, 0, 0], ["Ga", "2d", "2/3", "1/3", 0.25], ["F", "12i", 0.017, 0.3665, 0.6407]], "relaxed_in": "r²SCAN", "starting_structure": "a calculated one from the Materials Project"}, "values": {"sites": {"Li": {"Vzz_1e21_V_per_m2": -0.022, "asymmetry": 0.0, "isotope": "7Li", "quadrupole_coupling_size_MHz": 0.022, "highest_NQR_line_MHz": 0.011}, "Ca": {"Vzz_1e21_V_per_m2": -1.02, "asymmetry": 0.0, "isotope": "43Ca", "quadrupole_coupling_size_MHz": 1.01, "highest_NQR_line_MHz": 0.216}, "Ga": {"Vzz_1e21_V_per_m2": 0.57, "asymmetry": 0.0, "Vzz_axis": "along c", "isotope": "69Ga", "quadrupole_coupling_size_MHz": 2.36, "highest_NQR_line_MHz": 1.18}, "F": {"Vzz_1e21_V_per_m2": 8.23, "asymmetry": 0.36}}}, "ground_state": {"method": "r²SCAN", "program": "dft", "energy_above_hull_meV_per_atom": 0, "magnetic_order": "none"}, "notes_on_the_results": {"notes": ["By Löwdin's projections, Ga's p orbital along the axis of Vzz holds 0.36 electrons, and the two across it 0.38 each on average. These counts move charge from anions to cations, so they compare only between sites with like neighbours, and to about 0.03 electron. In our tests an imbalance of under 0.2 electron followed the gradient poorly."]}, "run_times": {"this_property": ["r²SCAN single point with electric field gradients (18 atoms, 256 k-points): 10 s on 4 vCPUs (AMD EPYC).", "r²SCAN single point (18 atoms, 256 k-points): 17 s on 4 vCPUs (AMD EPYC).", "Together these used 1.8 vCPU-minutes."]}}